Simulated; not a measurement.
{"material": "amorphous Al₇₃Si₁₆Zr₁₁ oxide", "nominal_atomic_percent": {"Al": 27.7, "O": 62.05, "Si": 6.07, "Zr": 4.17}, "how_its_cells_were_made": "The learned potential PET-MAD-S 1.6 cooled 6 melts of about 101 atoms (starting temperature 3200 to 3500 K) at 70 to 76 K/ps, with its pressure corrected to DFT's, to 45% of their starting temperature, and then to 300 K in a few ps. VASP, in r²SCAN+rVV10 without spin, then relaxed each glass's atoms and volume at 0 K. Springs kept the hot anions from pairing. So fast a quench leaves more disorder than a real glass has, and the composition may really crystallise or unmix.", "cells": 6, "density": {"method": "The volume that VASP's r²SCAN+rVV10 gave after the learned potential's quench.", "known_error": "It was 4% from the measured density (root mean square) in 45 oxide glasses and dense films.", "g_per_cm3": 3.27}, "thermal_conductivity": {"method": "Calculated by the harmonic theory of Allen and Feldman, in r²SCAN+rVV10 without spin, by our plane-wave PAW DFT code. That relaxed each cell's atoms again at its volume, to 0.003 eV/Å, and found its force constants by perturbation theory, at 500 eV and Γ. They were interpolated to 4×4×4 wavevectors, with the long-ranged forces of the Born charges. A mode's diffusivity sums its couplings to the others by the heat flux, and we gave that sum's delta function a Gaussian's standard deviation of 1.4 to 1.5 meV, which is four spacings of the lower half of the modes. The modes have Bose–Einstein statistics, and the structure is frozen at every temperature. Anharmonicity, the long free paths of sound waves, any electrons' heat and a film's interfaces are left out.", "known_error": "It usually reads low, and it failed its check on films. For about 55 bulk oxide glasses at room temperature, it gave a median 0.8 of the measured value, and 0.65 to 1.1 for eight in ten. About a quarter of those were measured as diffusivities, which we multiplied by our own heat capacities. For 19 oxide and nitride films the median was 0.8 too, but that range was 0.5 to 1.6, and it predicted the changes between one laboratory's films no better than assuming none. In–Zn and In–Ga–Zn oxides read 0.45 to 0.75, and no oxide of Hf or Zr could be checked. Other temperatures are nearly unchecked, and the cold values can be much lower still, as Si₃N₄'s was at 100 K.", "numerical_tests": "In tests on three to fourteen oxide cells each, other k-points, a higher cutoff or HSE06 moved the value at 300 K by under 2%. Twice the atoms moved Al₂O₃'s by 2%, and SiO₂'s by −1 ± 8%. VASP's force constants, with our own sum, agreed within 3% in two cells.", "at_300_k_w_per_m_k": 1.17, "its_standard_error_over_the_cells": 0.04, "by_cell_at_300_k_w_per_m_k": {"1": 1.22, "2": 1.22, "3": 1.0, "4": 1.28, "5": 1.14, "6": 1.15}, "thermal_diffusivity_at_300_k_mm2_per_s": 0.507, "by_temperature_w_per_m_k": {"100 K": 0.474, "150 K": 0.727, "200 K": 0.921, "250 K": 1.06, "300 K": 1.17, "400 K": 1.31, "500 K": 1.39, "600 K": 1.44}}, "minimum_thermal_conductivity": {"method": "Cahill and Pohl's formula, for comparison, with the speeds of sound from Voigt's averages of VASP's r²SCAN+rVV10 elastic constants. For those a learned potential proposed how the ions follow a strain.", "known_error": "For about 75 oxides and nitrides, the value at 300 K was a median 1.0 times the measured one, and 0.7 to 1.6 for eight in ten. Such cells' Young's moduli average about a fifth under the measured ones, so the speeds are probably a tenth low.", "longitudinal_and_transverse_speeds_km_per_s": [7.2, 3.94], "at_300_k_w_per_m_k": 1.3, "at_high_temperature_w_per_m_k": 1.6}, "thermodynamics": {"method": "Our harmonic sums over the same r²SCAN+rVV10 modes of our DFT code, at constant volume.", "known_error": "They weren't checked against measurements. They leave out anharmonicity, expansion, the glass transition and the configurational entropy.", "heat_capacity_j_per_g_k": {"100 K": 0.219, "150 K": 0.372, "200 K": 0.506, "250 K": 0.617, "300 K": 0.704, "400 K": 0.827, "500 K": 0.903, "600 K": 0.952}, "vibrational_entropy_at_300_k_j_per_k_and_mole_of_atoms": 13.9, "zero_point_energy_mev_per_atom": 90.8}, "vibrations": {"method": "Our sums over the same harmonic r²SCAN+rVV10 modes and Allen–Feldman diffusivities of our DFT code, with the cells pooled. A participation ratio is 1 where all atoms share a mode's energy equally.", "known_error": "They weren't checked against measurements. In four cells of various glasses, VASP's wavenumbers agreed within about 5 cm⁻¹ (root mean square). So small a cell describes the lowest band poorly, and overstates a localised mode's participation ratio.", "columns": ["per cent of the modes", "their mean diffusivity in mm²/s", "per cent of the conductivity at 300 K", "their mean participation ratio at Γ", "per cent of the infrared intensity at Γ, by the Born charges of every cell"], "by_wavenumber_per_cm": {"0 to 100": [3.3, 1.058, 10.4, 0.27, 0.4], "100 to 200": [11.8, 0.652, 22.4, 0.42, 2.1], "200 to 300": [14.5, 0.569, 22.3, 0.48, 5.2], "300 to 400": [14.2, 0.509, 17.6, 0.48, 9.4], "400 to 500": [11.9, 0.437, 11.0, 0.46, 11.5], "500 to 600": [11.0, 0.37, 7.2, 0.41, 12.4], "600 to 700": [10.0, 0.314, 4.6, 0.35, 16.1], "700 to 800": [7.9, 0.253, 2.3, 0.26, 16.7], "800 to 900": [6.7, 0.22, 1.3, 0.19, 10.6], "900 to 1000": [4.8, 0.188, 0.6, 0.12, 7.1], "1000 to 1100": [2.6, 0.136, 0.2, 0.06, 5.2], "1100 to 1200": [1.1, 0.128, 0.1, 0.04, 3.2], "1200 to 1300": [0.1, 0.035, 0.0, 0.02, 0.1]}}, "dielectric_response": {"method": "Perturbation theory in r²SCAN+rVV10 by our DFT code, on a shifted 2×2×2 mesh, with the ions' part from the harmonic modes at Γ. One soft mode can dominate that part in a cell, so these are medians over every cell.", "known_error": "These weren't themselves checked against measurements. In 356 oxide cells both constants were a median 2% above those of a method in VASP, whose static constant erred by about 25% against measured oxides. That one was 1.6 to 1.8 times too high for five of nine films with much La or Zr, and only 0.4 to 0.6 of the four highest measured constants, those of Nb₂O₅, SrTa₂O₆, LaLuO₃ and a bismuth borate.", "electronic_dielectric_constant": 2.89, "static_dielectric_constant": 8.65, "mean_born_charges_e": {"Al": 2.81, "O": -1.87, "Si": 3.23, "Zr": 4.46}}, "run_times": ["r²SCAN+rVV10 relaxation, perturbation theory with a field and Allen–Feldman sums in our DFT code, 6 runs (100 to 103 atoms): 330 to 448 s each on 16 vCPUs (AMD EPYC)."]}